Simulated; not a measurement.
{"formula": "CsSeCN", "space_group": "Pnma", "property": "band gap under pressure", "method": {"name": "r²SCAN+rVV10, from cells of slightly less and more volume with the shape and atoms relaxed, at 0 K", "program": "dft", "known_error": "In our tests of r²SCAN on nine mostly stiff crystals without moments, the gap's dE/d ln V was on average 1.0 eV from the measured one and its dE/dP 7 meV per GPa, though a soft crystal's error per GPa can be many times that."}, "notes": ["The remaining notes are on the crystal's structure and ground state.", "The gap in r²SCAN+rVV10 is typically 20 to 30% too narrow, by our tests."], "values": {"gap_slope_with_pressure_meV_per_GPa": -95.1, "gap_slope_with_log_volume_eV": 1.53, "least_direct_gap_slope_with_log_volume_eV": 1.56, "hydrostatic_bulk_modulus_GPa": 16.1}, "structure": {"cell": {"a": 8.086, "b": 6.3, "c": 8.483}, "sites": [["Cs", "4c", 0.1803, 0.25, 0.1147], ["C", "4c", 0.1828, 0.25, 0.5564], ["N", "4c", 0.2968, 0.25, 0.4703], ["Se", "4c", 0.0156, 0.25, 0.6939]], "relaxed_in": "r²SCAN+rVV10", "starting_structure": "a calculated one from the Open Quantum Materials Database"}, "ground_state": {"method": "r²SCAN+rVV10", "program": "dft", "energy_above_hull_meV_per_atom": 125, "band_gap_eV": 4.22, "magnetic_order": "none"}, "notes_on_the_results": {"notes": ["With 2% less and more volume (steps of 0.02 in ln V), and the shape and atoms relaxed, the pressure changes by +0.34 and −0.30 GPa, which is a bulk modulus of 16.1 GPa. Each 1% of volume changes a by 0.41%, b by 0.38% and c by 0.21%.", "The r²SCAN+rVV10 gap changes by −31 meV when squeezed and by +30 meV when stretched, so dE/d ln V is 1.53 eV and dE/dP is −95.1 meV per GPa.", "The least direct gap changes by −32 meV when squeezed and by +31 meV when stretched, so its dE/d ln V is 1.56 eV and its dE/dP is −97.3 meV per GPa."]}, "run_times": {"this_property": ["r²SCAN+rVV10 relaxation in a fixed cell, 6 runs (16 atoms, 96 k-points): from 9 s (1 step) to 29 s (4 steps) on 16 vCPUs (AMD EPYC), summing to 1.9 min.", "r²SCAN+rVV10 single point with band energies, 3 runs (16 atoms, 24 k-points): from 7 s (bands at 33 k-points) to 12 s (bands at 49 k-points) on 16 vCPUs (AMD EPYC), summing to 29 s.", "Together these used 38 vCPU-minutes."]}}